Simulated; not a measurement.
{"formula": "Mg7Si4O14(OH)2", "space_group": "C2", "property": "relaxed structure and ground state", "method": {"name": "optB88-vdW", "program": "VASP 6.6.1", "in_general": "The crystal is relaxed with density functional theory in VASP, a plane-wave PAW code, using optB88-vdW, a nonlocal van der Waals functional, with spin. DFT starts from a learned potential's guess (PET-MAD or PET-OMat) where that lies near the starting structure, and from the starting structure too where the guess goes far. A few collinear magnetic orders are tried wherever a moment survives, and the relaxation keeps the starting symmetry unless such an order lowers it. All this is at 0 K, for perfectly ordered crystals, without zero-point energy, spin–orbit coupling or a Hubbard U. VASP gives the energies, forces and stresses, and our own optimiser moves the atoms and the cell, with the stress corrected for the finite cutoff.", "caveats": ["Real hydrous wadsleyite has its Mg vacancies mostly on one site, at random, with H on the O beside them. This is an ordered model of it."]}, "structure": {"cell": {"a": 10.255, "b": 11.673, "c": 5.701, "beta": 126.44}, "sites": [["Mg", "2a", 0, 0, 0], ["Mg", "2a", 0, 0.2681, 0], ["Mg", "2b", 0, -0.0085, 0.5], ["Mg", "4c", 0.2211, 0.6338, 0.9803], ["Mg", "4c", 0.2274, 0.3778, -0.0521], ["H", "4c", 0.0677, 0.1689, 0.4124], ["Si", "4c", 0.1371, 0.5046, 0.3817], ["Si", "4c", 0.1341, 0.7608, 0.3891], ["O", "4c", 0.0107, 0.3993, 0.252], ["O", "4c", 0.004, 0.8688, 0.2525], ["O", "4c", 0.0181, 0.1284, 0.7677], ["O", "4c", 0.0338, 0.6324, 0.2863], ["O", "4c", 0.249, 0.5065, 0.2588], ["O", "4c", 0.2513, 0.5086, 0.7442], ["O", "4c", 0.2424, 0.7537, 0.2658], ["O", "4c", 0.2477, 0.7593, 0.7508]], "relaxed_in": "optB88-vdW", "starting_structure": "a guess, made by putting two H in place of one Mg in eight in wadsleyite from the Crystallography Open Database", "before_relaxation": {"space_group": "C2", "cell": {"a": 10.033, "b": 11.438, "c": 5.7, "beta": 124.62}, "sites": [["Mg", "2a", 0, 0, 0], ["Mg", "2a", 0, 0.245, 0], ["Mg", "2b", 0, 0, 0.5], ["Mg", "4c", 0.2203, 0.6225, 0.9703], ["Mg", "4c", 0.25, 0.3725, 0], ["H", "4c", 0.0591, 0.1629, 0.3849], ["Si", "4c", 0.1331, 0.4923, 0.3831], ["Si", "4c", 0.1331, 0.7527, 0.3831], ["O", "4c", 0.0054, 0.3827, 0.2554], ["O", "4c", 0.0054, 0.8623, 0.2554], ["O", "4c", 0.0331, 0.1225, 0.7831], ["O", "4c", 0.0331, 0.6225, 0.2831], ["O", "4c", 0.2425, 0.4951, 0.2538], ["O", "4c", 0.2425, 0.4951, 0.7312], ["O", "4c", 0.2425, 0.7499, 0.2538], ["O", "4c", 0.2425, 0.7499, 0.7312]]}}, "values": {"volume_Å3_per_atom": 9.47, "density_g_per_cm3": 3.27, "formation_energy_eV_per_atom": -2.84, "band_gap_eV": 4.53, "least_direct_gap_eV": 4.53, "magnetic_order": "none"}, "notes_on_the_results": {"notes": ["Relaxed Mg₇Si₄O₁₄(OH)₂: space group C2, 29 atoms in the primitive cell, 9.47 Å³ per atom, 3.27 g/cm³", "Neighbours: Mg1 and Mg3 have 6 O at 2.03 to 2.14 Å [MgO₆ octahedron, angles 83 to 97°]. Mg2, Mg4 and Mg5 have 6 O at 2.00 to 2.29 Å [MgO₆ octahedron, uneven bonds, angles 79 to 108°]. H has 1 O at 0.99 Å, and faces 1 O at 1.97 Å (O–H···O 169°). Si1 and Si2 have 4 O at 1.61 to 1.72 Å [SiO₄ tetrahedron, angles 102 to 114°]. O1 and O7 have 1 Si at 1.61 to 1.63 Å and 2 Mg at 2.00 to 2.06 Å. O2, O5, O6 and O8 have 1 Si at 1.66 Å and 3 Mg at 2.02 to 2.29 Å. O3 has 1 H at 0.99 Å and 4 Mg at 2.08 to 2.18 Å. O4 has 2 Si at 1.71 and 1.72 Å (121° apart) and 1 Mg at 2.10 Å. The shortest Mg–Mg distance is 2.83 Å, Si–Si 2.99 Å and Mg–Si 3.15 Å.", "DFT ends in this structure both from the starting structure and from a learned potential's guess.", "Formation energy: −2.840 eV per atom, from hcp Mg (space group P6_3/mmc), H₂ molecules, Si (space group Fd-3m) and O₂ molecules.", "Magnetism: no moments survive from a start with parallel spins.", "Band gap (optB88-vdW): 4.53 eV, direct, at Γ."]}, "run_times": {"this_calculation": ["The learned potential PET-MAD, first guess at the structure, which DFT may not use (29 atoms): 25 s on 4 vCPUs (AMD EPYC).", "VASP, optB88-vdW single point, 3 runs (29 atoms): from 82 s (24 k-points, spin-polarised, light settings) to 2.4 min (72 k-points) on 32 vCPUs, summing to 5.4 min.", "The learned potential PET-OMat, finite-difference Hessian to precondition DFT's relaxation, 2 runs (29 atoms): 26 s each on 4 vCPUs (AMD EPYC).", "VASP, optB88-vdW relaxation, 2 runs (29 atoms): 2.9 min (24 k-points, 3 steps) and 5.0 min (12 k-points, 6 steps) on 32 vCPUs (AMD EPYC).", "VASP, optB88-vdW single point with band energies (29 atoms, 36 k-points, bands at 88 k-points): 4.3 min on 32 vCPUs (AMD EPYC).", "Together these used 9.4 vCPU-hours."]}}